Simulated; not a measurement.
{"property": "capture of carriers at a defect's level", "host": "Hf₀.₅Zr₀.₅O₂ in hafnia's polar orthorhombic form, with Hf and Zr in alternate (001) planes", "formula": "HfZrO4", "space_group": "Pc", "defect": "Ag on a site of Hf", "symbol": "Ag_Hf", "level": "(+1/0)", "series": ["Capture at the levels of Ag_Hf in Hf₀.₅Zr₀.₅O₂ in hafnia's polar orthorhombic form, with Hf and Zr in alternate (001) planes", "Capture at the (+1/0) level of Ag_Hf in Hf₀.₅Zr₀.₅O₂ in hafnia's polar orthorhombic form, with Hf and Zr in alternate (001) planes, alone and with a neighbouring defect", "Capture at the (+1/0) level of defects on a site of Hf in Hf₀.₅Zr₀.₅O₂ in hafnia's polar orthorhombic form, with Hf and Zr in alternate (001) planes", "Capture at the (+1/0) level of Ag on a cation's site, in several hosts"], "method": "Every value is calculated by DFT, and not measured, in our plane-wave PAW DFT code. Each is under its method's name: the screened hybrid HSE06; DD-r²SCAN, which is r²SCAN with a share of 1/ε∞ = 0.205 of unscreened exact exchange; the middle-range hybrid HISS; or plain r²SCAN, whose gap is too narrow. The cell has 144 sites, on r²SCAN's lattice, with one mean-value k-point and smooth cutoffs centred on 510 eV (HSE06 and HISS) and 540 eV (DD-r²SCAN and r²SCAN). Each charge's start came from a search of many sites, shapes and spins in r²SCAN and HSE06. HSE06 relaxed those starts. To find two states that a downhill path joins, one charge's structure is then given the other charge and relaxed. Each method relaxed both states at those spins, and followed each along the line through the minima, with closed shells kept unpolarised. Lower electronic states were searched for at both minima's structures, and not at the other points. The points take a looser SCF tolerance than the default, which moved a test's energy by under 0.2 meV. Where the carrier leaves its orbital on the defect, the difference of the two curves is extended as a straight line. Levels have Kumagai and Oba's correction (Phys. Rev. B 89, 195205), and count from that method's own band edges. The ions beyond the cell are added, as a second vibration that a point charge displaces, to the relaxation energies, Huang–Rhys factors, light, barriers and cross-sections. Cross-sections follow Alkauskas, Yan and Van de Walle (Phys. Rev. B 90, 075202), on each method's anharmonic curves. All take HSE06's electron–phonon coupling with the bands within 26 meV of the edge, uncorrected for the cell's charge, and a point charge's Sommerfeld factor at HSE06's harmonic mean mass. That analysis is by our own code. There is no spin–orbit coupling, dispersion term, vibrational entropy or narrowing of the gap by vibrations.", "lab_check": {"result": "This kind missed most of the marks that were set before it was compared with measurements. Only its levels passed. The figures are HSE06's, mostly for Si, Ge and GaN, and no gate oxide or silicon nitride was checked.", "levels": "Passed in HSE06 and DD-r²SCAN, and missed in the other two. 55 of 57 were found, and missed by 0.13 eV on average (10% of the gap), and by up to 0.67. DD-r²SCAN's missed by 0.13, HISS's by 0.18 and r²SCAN's by 0.28. Differences within a host missed by 0.14 eV, which is 90% of their mean size, though those over 0.2 eV had the right sign in 93% of pairs. The only three in oxides (Ga₂O₃ and ZnO) were all about 0.4 eV too shallow (34 to 71% of their depth). HSE06's gaps of GaN and AlN are 8% too narrow, and the other hybrids' 5 to 16% too wide. Oxides' gaps may be further off.", "relaxation_energies": "Missed. 20 were too large by 0.17 eV on average (53% of the measured mean), as an offset and not a factor, and the other hybrids' were larger still. In GaN about 0.07 eV of that comes from how the measured ones are defined. Changes within a host were good to 28%, and those over 0.1 eV had the right sign in 96% of pairs. Ten phonon energies were 37% too low, largely as they leave out the ions beyond the cell.", "light": "Missed. All 16 energies were too low, by 0.45 eV on average (17%; DD-r²SCAN's missed by 12% and HISS's by 11%) and by up to 1.3 in ZnO, though changes over 0.2 eV within a host all had the right sign. Ten widths in GaN were within 11% on average, but their order was unreliable.", "cross_sections": "Missed badly. 30 of 44 got a value. The 16 that release under three times their relaxation energy were off by a median factor of 10, and by up to 10⁵. The other 14 were off by a median factor of about 6,000, and by up to 10¹⁰ or more, nearly all too low, as were all 7 at attractive centres.", "barriers": "Missed. The cross-sections' own had a value for only 11, which missed by 0.02 eV on average, or as much as their size. Of the 16 classical barriers on the curves, 8 were under 0.1 eV, and the rest were 0.12 to 2.3 eV. So a high barrier or a small cross-section here doesn't show that the real capture is slow."}, "known_error": "A random sample, of 69 levels of 25 defects, was repeated in HSE06 in a cell about twice as large, at one k-point. In gaps over 2 eV the levels moved by 0.3% of the gap on average, the relaxation energies by 1.5% of their mean and the barriers by 5% of theirs. In narrower gaps those were 1.3%, 7% and 27%, the last mostly in a few cases. Cross-sections typically moved under twofold, but at worst by over 10⁵ (in Ge). By the later, fuller set of those repeats, about one in nine distances between the minima, and one in seven Huang–Rhys factors, moved by 10% or more. Searching 26 crossings in all coordinates changed their barriers by about 20% of their mean, and lowered 5 by over 0.1 eV. In a small cell, VASP's HSE06 repeated 172 sums of the two relaxation energies to 0.3% of their mean in the wider gaps, and to 0.5% in the narrower. In one more it ended in another electronic state, and was 55% higher. A barrier that rests on an extended curve is rough. Searching 47 defects again, with three times the random moves, found a state that was over 0.1 eV lower at 5 of their 154 stable charges (3%), all in oxides.", "definitions": "Q is the mass-weighted distance along the straight line from the higher charge's minimum (x = 0) to the lower's (x = 1). A charge's relaxation energy is its energy at the other's structure above its own minimum. Its phonon energy is from the cell's curvature along Q about that minimum, and its Huang–Rhys factor counts the phonons in its relaxation. A barrier on the curves is the least classical energy at which the two states meet, with the carrier at its band's edge. Tunnelling or a crossing off the line can make a real activation energy far lower, and a repulsive centre's field adds to it. Marcus's is (released − λ)²/4λ, for the mean relaxation energy λ, where the two are within twofold. A capture is inverted if it releases more than the final charge's relaxation energy. Light's energies are vertical ones, between the level and that band's edge. They're given where they lie in the gap and both charges keep the carrier on the defect, and don't show that it glows. A width is at half height, for a Gaussian. It takes one vibration along the line for all those in the cell, and so is narrower than they would give wherever soft and stiff ones both take part. A cross-section is for direct capture by many phonons alone, into one final structure, and is the coefficient over √(3kT/m), with the density-of-states mass. It leaves out capture through excited or hydrogen-like states, other vibrations, Auger capture and light, so a real one can be far larger. The carrier is taken to be in its band, though many oxides trap holes by themselves. A host's atom between the sites, with an empty site beside it, has sometimes just swung aside by about 1 Å, with its bonds whole. A small v is a vacancy.", "notes_with_values_in_HSE06_unless_they_name_another_method": ["In this host HSE06 traps a hole with no defect, about 0.35 eV from its band's edge. So a defect binds one only by as much as its level is deeper than that.", "Some of these results are doubtful; see the notes after them."], "band_gap_eV": {"HSE06": 5.62, "DD-r²SCAN": 6.33, "HISS": 6.49, "r²SCAN": 4.47}, "level_above_valence_band_eV": {"HSE06": 0.6, "DD-r²SCAN": 0.98, "HISS": 1.08, "r²SCAN": -0.08}, "distance_between_the_minima_u½Å": {"HSE06": 2.86, "DD-r²SCAN": 2.95, "HISS": 3.02, "r²SCAN": 2.41}, "longest_move_of_an_atom_Å": {"HSE06": 0.16, "DD-r²SCAN": 0.15, "HISS": 0.15, "r²SCAN": 0.14}, "part_of_each_relaxation_energy_from_ions_beyond_the_cell_eV": 0.29, "states": [{"charge": 1, "net_spin_μB": 2, "structure_in_HSE06": "One Ag lies on a 7-fold site of Hf, with 6 O at 1.98 to 2.54 Å. Of the host's other atoms, these have drawn together: O–Hf from 3.44 to 2.68 Å.", "relaxation_is_a_rough_one_from_an_extended_curve_in": "HSE06 and r²SCAN", "relaxation_energy_eV": {"HSE06": 1.0, "DD-r²SCAN": 1.05, "HISS": 1.24, "r²SCAN": 0.53}, "phonon_energy_meV": {"HSE06": 28, "DD-r²SCAN": 28, "HISS": 30, "r²SCAN": 21}, "Huang_Rhys_factor": {"HSE06": 29.0, "DD-r²SCAN": 30.0, "HISS": 35.0, "r²SCAN": 15.0}}, {"charge": 0, "net_spin_μB": 1, "structure_in_HSE06": "One Ag lies on a 7-fold site of Hf, with 6 O at 1.99 to 2.59 Å. Of the host's other atoms, these have drawn together: O–Hf from 3.44 to 2.74 Å.", "relaxation_energy_eV": {"HSE06": 1.22, "DD-r²SCAN": 1.27, "HISS": 1.37, "r²SCAN": 0.8}, "phonon_energy_meV": {"HSE06": 32, "DD-r²SCAN": 32, "HISS": 33, "r²SCAN": 29}, "Huang_Rhys_factor": {"HSE06": 33.0, "DD-r²SCAN": 34.0, "HISS": 37.0, "r²SCAN": 21.0}}], "electron_capture": {"reaction": "Ag_Hf(+1) + e⁻ → Ag_Hf(0)", "centre": "attractive", "energy_released_eV": {"HSE06": 5.02, "DD-r²SCAN": 5.35, "HISS": 5.41, "r²SCAN": 4.55}, "barrier_rests_on_an_extended_curve_in": "HSE06, DD-r²SCAN, HISS and r²SCAN", "barrier_on_the_curves_eV": {"HSE06": "over 2.5", "DD-r²SCAN": "over 2.5", "HISS": "over 2.5", "r²SCAN": "over 2.5"}, "Marcus's_barrier_eV": {"HSE06": "over 2.5", "DD-r²SCAN": "over 2.5", "HISS": "over 2.5", "r²SCAN": "over 2.5"}, "emitted_light_eV": {"HSE06": 3.79, "DD-r²SCAN": 4.08, "HISS": 4.05, "r²SCAN": 3.75}, "its_width_at_0_K_eV": {"HSE06": 0.54, "DD-r²SCAN": 0.55, "HISS": 0.56, "r²SCAN": 0.47}, "doubts_on_the_cross_section": "In HSE06 the capture releases over three times its relaxation energy, where one vibration gives far too little, and other routes usually take over. An attractive centre often captures much faster through its hydrogen-like states.", "direct_multiphonon_cross_section_at_300_K_cm²": {"HSE06": "under 1e-24", "DD-r²SCAN": "under 1e-24", "HISS": "under 1e-24"}, "in_HSE06": {"coupling_eV_per_u½Å": 0.0087, "coupling_taken_at": "Ag_Hf(+1)", "Sommerfeld_factor_at_300_K": 9.2}}, "hole_capture": {"reaction": "Ag_Hf(0) + h⁺ → Ag_Hf(+1)", "centre": "neutral", "energy_released_eV": {"HSE06": 0.6, "DD-r²SCAN": 0.98, "HISS": 1.08, "r²SCAN": -0.08}, "barrier_rests_on_an_extended_curve_in": "HSE06, DD-r²SCAN and r²SCAN", "barrier_on_the_curves_eV": {"HSE06": 0.05, "DD-r²SCAN": 0.0, "HISS": 0.01}, "Marcus's_barrier_eV": {"HSE06": 0.06, "DD-r²SCAN": 0.01, "HISS": 0.01, "r²SCAN": 0.21}, "absorbed_light_that_frees_the_carrier_eV": {"HSE06": 1.83, "DD-r²SCAN": 2.25, "HISS": 2.45, "r²SCAN": 0.72}, "direct_multiphonon_cross_section_at_300_K_cm²": {"HSE06": 1e-15, "DD-r²SCAN": 4.8e-15, "HISS": 4.4e-15}, "its_range_among_the_hybrids_in_decades": 0.7, "in_HSE06": {"coupling_eV_per_u½Å": 0.014, "coupling_taken_at": "Ag_Hf(+1)", "Sommerfeld_factor_at_300_K": 1.0, "coefficient_at_300_K_cm³_per_s": 7.5e-09, "cross_section_cm²": {"150 K": 1e-15, "450 K": 1e-15}, "its_activation_energy_near_300_K_eV": 0.0}}, "agreement_between_methods": {"the_level_lies": {"in the gap's lower half": "HSE06, DD-r²SCAN and HISS", "outside the gap": "r²SCAN"}, "the_lower_barrier_on_the_curves_is": {"the hole's": "HSE06, DD-r²SCAN, HISS and r²SCAN"}, "the_electron's_capture_is": {"inverted": "HSE06, DD-r²SCAN, HISS and r²SCAN"}, "the_hole's_capture_is": {"not inverted": "HSE06, DD-r²SCAN, HISS and r²SCAN"}, "range_of_λ_among_the_hybrids_as_percent_of_its_mean": 16}, "atoms_in_HSE06": {"orbital_that_takes_the_carrier": "By Löwdin's projections at x = 0.5 and one k-point, which can make like atoms differ, it has 59% on O5 (mostly p), 10% on O9 (mostly p) and 6% on O3 (mostly p), and 4% on the half of the atoms that is furthest from the defect.", "bonds_and_near_distances_that_change_most_Å_from_+1_to_0": ["Hf1–O5 2.246 → 2.104", "Zr2–O12 2.105 → 2.224", "Zr2–O5 2.181 → 2.062", "Hf2–O9 2.303 → 2.186", "Zr1–O5 2.266 → 2.161", "Zr1–O11 2.006 → 2.080"], "columns": "atom | place at x = 0, in Å from the defect's middle | move to x = 1, in Å | moments at x = 0 and 1, in μB | Bader charges likewise", "nearest_atoms": ["Ag1 | 0.00 0.00 0.00 | 0.01 0.00 0.03 | 0.08 0.06 | 1.30 1.30", "O1 | -0.95 1.53 -0.83 | 0.01 0.00 0.01 | -0.01 0.00 | -1.15 -1.16", "O2 | 1.61 0.84 -0.84 | 0.00 0.00 0.01 | 0.02 0.00 | -1.17 -1.18", "O3 | 1.15 -1.40 0.96 | 0.00 0.01 0.08 | 0.08 0.02 | -1.20 -1.22", "O4 | -1.45 -1.06 1.01 | 0.00 0.00 0.01 | 0.01 0.01 | -1.21 -1.21", "O5 | 1.09 -1.67 -1.55 | 0.05 -0.04 -0.01 | 0.69 0.00 | -0.91 -1.35", "O6 | 0.45 0.77 2.38 | 0.00 0.01 -0.04 | 0.54 0.56 | -1.00 -0.98", "O7 | -1.82 -1.31 -1.57 | 0.01 0.01 0.01 | 0.01 0.00 | -1.33 -1.33", "Zr1 | 2.26 -0.10 -2.69 | -0.06 -0.10 0.00 | 0.00 0.00 | 2.75 2.75", "Hf1 | 2.63 -2.57 -0.19 | -0.07 0.06 -0.04 | 0.01 0.00 | 2.78 2.78", "Zr2 | -0.53 -2.54 -2.73 | 0.12 0.06 0.06 | 0.00 0.00 | 2.75 2.75", "O8 | -0.98 -3.54 -0.91 | 0.01 0.00 0.02 | 0.01 0.00 | -1.37 -1.38", "O9 | 1.17 -1.52 -3.88 | -0.01 0.05 -0.15 | 0.13 0.00 | -1.31 -1.38", "O10 | 1.69 -4.24 -0.87 | 0.00 -0.02 0.02 | 0.01 0.00 | -1.37 -1.37", "O11 | 3.08 1.57 -3.45 | -0.01 -0.03 0.03 | 0.00 0.00 | -1.36 -1.38", "Hf2 | -0.08 -0.14 -5.23 | 0.00 -0.02 -0.03 | 0.00 0.00 | 2.78 2.78", "O12 | -2.21 -3.55 -3.51 | 0.02 0.00 0.01 | 0.00 0.00 | -1.36 -1.37"]}, "curves_in_HSE06": {"columns": "x | Q in u½Å | the cell's energy in eV above its own minimum, of Ag_Hf(+1) | of Ag_Hf(0). Brackets mark a point that the curve leaves out, as one charge's electrons are changing their state there or before it, and a dash one that wasn't obtained.", "points": ["-1.81 | -5.19 | 2.602 | –", "-1.33 | -3.82 | 1.402 | –", "-0.88 | -2.51 | 0.602 | –", "-0.43 | -1.23 | 0.144 | (1.730)", "0.00 | 0.00 | 0.000 | 0.937", "0.25 | 0.72 | 0.048 | 0.538", "0.50 | 1.43 | 0.187 | 0.243", "0.75 | 2.15 | 0.404 | 0.062", "1.00 | 2.86 | (0.643) | 0.000", "1.38 | 3.95 | (0.834) | 0.149", "1.75 | 5.03 | – | 0.612", "2.13 | 6.10 | – | 1.413", "2.51 | 7.19 | – | 2.615"]}, "host_crystal": {"primitive_cell_Å": ["0.0000 5.0511 0.0000", "-0.0077 0.0000 5.0781", "5.2654 0.0000 -0.0080"], "supercell_matrix": [[-2, 1, -1], [1, -2, -1], [-1, -2, 1]], "nearest_image_Å": 12.5, "means_over_directions_in_r²SCAN": {"optical_permittivity": 4.88, "static_permittivity": 23.6, "mean_longitudinal_optical_phonon_meV": 83}, "masses_of_one_band_and_valley_in_HSE06": {"electron": {"density_of_states": 1.8, "harmonic_mean": 1.8}, "hole": {"density_of_states": 2.5, "harmonic_mean": 1.7}}}, "notes_on_the_results": {"notes_with_values_in_HSE06_unless_they_name_another_method": ["The search for starts, in HSE06 or r²SCAN, met a state well under its own lowest Ag_Hf(+1), at this charge or another, in which the host had rearranged further or another defect had formed. That state wasn't taken as a start.", "In r²SCAN the search's lowest Ag_Hf(+1) had a net spin of 0 μB, but that method's values here are at HSE06's spin.", "This Ag_Hf(0) lies 0.02 eV above the lowest that was found at that charge. The level between the two charges' lowest states is at 0.58 eV from the valence band's edge.", "In DD-r²SCAN the carrier changes its orbital on the defect between the minima. The curves keep to one orbital, so barriers beyond that change are less sure.", "In r²SCAN an atom ended over 0.25 Å from its start, so the values are for another structure than HSE06's.", "In r²SCAN the level lies outside the gap, so one of the two charges would give up its carrier to a band.", "With no defect, this host traps two holes in HSE06 as an O–O bond, and this level is little deeper than that, if at all. "]}, "run_times": ["HSE06 relaxation and search for lower electronic states in our DFT code, 3 runs (144 atoms): 29 to 37 s each on one H100.", "HSE06 in our DFT code: both charges' relaxations, the points of both curves, and the searches for lower electronic states (144 atoms): 236 s on one H100.", "HSE06 relaxation of the perfect supercell, and band edges in the primitive cell, in our DFT code (144 atoms): 24 s on one H200.", "HSE06 electron–phonon couplings with the band edges in our DFT code (144 atoms): 188 s on one H100.", "DD-r²SCAN in our DFT code: both charges' relaxations, the points of both curves, and the searches for lower electronic states (144 atoms): 329 s on one H100.", "DD-r²SCAN relaxation of the perfect supercell, and band edges in the primitive cell, in our DFT code (144 atoms): 24 s on one H200.", "HISS in our DFT code: both charges' relaxations, the points of both curves, and the searches for lower electronic states (144 atoms): 345 s on one H100.", "HISS relaxation of the perfect supercell, and band edges in the primitive cell, in our DFT code (144 atoms): 34 s on one H200.", "r²SCAN in our DFT code: both charges' relaxations, the points of both curves, and the searches for lower electronic states (144 atoms): 1,949 s on 32 vCPUs (Intel Xeon).", "r²SCAN relaxation of the perfect supercell, and band edges in the primitive cell, in our DFT code (144 atoms): 17 s on 32 vCPUs (AMD EPYC)."]}